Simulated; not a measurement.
{"formula": "Al3O3(PO4)", "space_group": "R3m", "property": "second-order optical susceptibility", "method": {"name": "r²SCAN perturbation theory to third order, for the electrons at low frequency with the ions held", "program": "The DFT code, with our own scripts for the figures over directions", "known_error": "In our tests on 17 crystals with gaps over 1.5 eV in r²SCAN, a main entry was typically 15% from the one measured with infrared light and at worst 3 times it, in NaNO₂, and small entries were far rougher."}, "notes": ["The response has local fields but no excitons, and keeps r²SCAN's own gap, which is about 6.3 eV on its k-mesh, though a mesh can miss the band edges.", "d is half of χ⁽²⁾, in Voigt's notation with x along a and z along c. Symmetry, and Kleinman's at low frequency, gives the entries that aren't listed, and all change sign in the inverted crystal.", "A powder's d is Kurtz and Perry's root mean square over orientations, which ignores phase matching. The largest d is a size, without its sign.", "Miller's ratio is the powder's d over the cube of the mean linear susceptibility.", "The remaining notes are on the crystal's structure and ground state.", "The gap in r²SCAN is typically 20 to 30% too narrow, by our tests."], "values": {"powder_d_pm_per_V": 0.48, "largest_d_with_pump_and_harmonic_polarised_alike_pm_per_V": 0.82, "light_polarised_for_that_d": "along c", "d_pm_per_V": {"d33": 0.82, "d22": -0.51, "d31": -0.14}, "refractive_indices_for_light_polarised": {"across c": 1.669, "along c": 1.66}, "miller_ratio_pm_per_V": 0.086}, "structure": {"cell": {"a": 7.701, "c": 6.509}, "sites": [["Al", "9b", 0.1272, 0.8728, 0], ["P", "3a", 0, 0, 0.5832], ["O", "3a", 0, 0, 0.8266], ["O", "9b", 0.2063, 0.7937, 0.7723], ["O", "9b", 0.2245, 0.7755, 0.188]], "relaxed_in": "r²SCAN", "starting_structure": "a calculated one, made by putting other elements into a structure from the Materials Project or the Crystallography Open Database and relaxing it with the learned potential PET-OMat"}, "ground_state": {"method": "r²SCAN", "program": "dft", "energy_above_hull_meV_per_atom": 18, "magnetic_order": "none"}, "run_times": {"this_property": ["r²SCAN DFPT Raman tensors and χ⁽²⁾ with their ground state (11 atoms, 4×4×4 k-mesh, further k-points of its own for the field's response): 16 s on 16 vCPUs (AMD EPYC)."]}}